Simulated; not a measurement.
{"material": "amorphous SiO₂/largely crystalline HfO₂ with an oxide layer of 75% Sm and 25% Al", "family": "dipole layers between amorphous silica and largely crystalline hafnia", "design": {"dopant": "Sm", "codopant": "Al", "share": 25}, "added_cations_1e14_per_cm2": {"Al": 1.81, "Sm": 5.44}, "method": "Learned potentials made this structure. NEP89 quenched the two films, and PET-MAD relaxed them, and then, with every mass set to 25 u, melted the middle of the stack at 5000 K, held it at 3200 K for 4.5 ps, cooled it to 1400 K in 9 ps and then to 100 K, and relaxed it. r²SCAN in our DFT code at 500 eV (PAW, Γ point, dipole correction) then relaxed it for up to 12 steps, towards 0.12 eV/Å. Atoms tagged 0 stayed where the potentials put them, and those tagged 2 moved as one body. The undoped stacks' and crystalline oxides' values were calculated beforehand in our DFT code, with the same PAW files. A threshold shift is the vacuum step of a blank, which is the same stack with a layer of HfO₂, less this stack's. The learned potential is poor for open 4f shells, so it melted Y in place of Sm, and only the DFT relaxation tells the two apart. There Sm is trivalent, with its 4f electrons held in the core, so their levels are left out of the gap.", "check_against_measurements": "This method missed its check: for six elements, differences between mean shifts were 0.32 V off, where 0.25 was allowed and predicting no change gives 0.44. That supports a large change's direction, and not its size. The other quantities are unchecked. Measured with Al alone, in other stacks: +40 mV for each 10¹⁴/cm² (Suarez-Segovia et al., IEEE Electron Device Letters), and +0.12 V for 0.56 nm of its oxide (Zheng et al., IEEE Transactions on Electron Devices, 2022). No measured shift was compared for Sm.", "limits": "There is no silicon channel, gate metal or fixed charge, and the layer was put at the interface by hand. The potentials have no explicit long-range electrostatics. PET-MAD's energies favour large dipoles more than r²SCAN's do, so it probably exaggerates differences between layers. The slab's free faces can set its gap. The melt's height is fixed by an assumed volume for each oxide, which the added thickness mostly repeats.", "note": "This is one small glass. Its step scatters from glass to glass by 0.6 to 1.2 V, depending on the layer, so only the mean of many is a prediction. A state's shares are as our DFT code divides it among the atoms, and another division would give other shares.", "caution": "Some of these results are doubtful; see the notes after them.", "zero_of_the_shifts": "The blank only adds HfO₂ to HfO₂, which should shift nothing, yet its vacuum step lies 0.26 ± 0.05 V from that of the stack with no layer, for an unknown cause. So the zero of these shifts is unsure by about that much, and those from the blank were mostly more negative than the measured ones.", "threshold_shift_of_all_cells_V": {"mean": -0.41, "standard_error": 0.08, "cells": 128, "mean_from_the_stack_with_no_layer": -0.145}, "r2SCAN": {"vacuum_step_hafnia_less_silica_eV": -1.221, "slab_gap_eV": 4.206, "highest_filled_state_shares": {"O": 0.93, "Si": 0.0, "Hf": 0.06, "Al": 0.0, "Sm": 0.01}, "lowest_empty_state_shares": {"O": 0.39, "Si": 0.0, "Hf": 0.61, "Al": 0.0, "Sm": 0.0}, "threshold_shift_V": -0.778, "largest_force_left_eV_per_angstrom": 0.738, "dopants": {"Al": {"effective_coordination_number": 4.36, "oxygen_bond_angstrom": 1.847, "share_of_its_oxygens_on_Si": 0.2, "share_of_its_oxygens_on_Hf": 0.7}, "Sm": {"effective_coordination_number": 4.81, "oxygen_bond_angstrom": 2.3, "share_of_its_oxygens_on_Si": 0.4, "share_of_its_oxygens_on_Hf": 0.56}}, "Si_O_Si_bridges": 43, "oxygens_on_one_Si": 10, "O_O_bonds": 0}, "HSE06_on_that_structure": {"vacuum_step_hafnia_less_silica_eV": -1.319, "slab_gap_eV": 5.245}, "structure_from_the_learned_potentials": {"cell_angstrom": [10.5, 10.5, 29.0], "elements": "O O O O Si O O Si O O O Si O O Si O O Si O O O O O O O O O O Si O Si O Si O O Si O Si O O O O Si O Si O O Si O O Si Si Si O O Si O O O O O Si Si O Si Si O Si Si Si O O O O O O O O O O O Hf Hf O Hf Hf O O O O O O O O O O O O O Hf O Hf O Hf O O O Hf O O O O Hf O O O O O Hf O Hf O Hf Hf Hf Hf Hf Hf Hf Hf O O O Hf Hf O O Hf O O O Hf O Hf Al O Sm Sm O O Sm O O O O O O Al O O Sm O Sm Sm", "tags": "10111101010011110011001101001001100010001001010101010111000000010100100111211111222121211122212122222212121112221111221211211111212212222222111211111111111111111111", "positions_angstrom": [[1.062, 2.089, 9.616], [8.316, 8.392, 5.345], [8.279, 3.96, 16.829], [0.047, 9.325, 12.06], [1.47, 3.387, 12.706], [8.511, 7.74, 12.09], [6.318, 6.711, 5.167], [3.4, 1.534, 11.637], [1.421, 1.264, 5.421], [6.445, 0.549, 10.283], [6.534, 1.057, 5.846], [5.37, 5.598, 5.858], [3.968, 1.212, 10.149], [4.543, 5.165, 9.462], [9.686, 8.357, 13.075], [0.132, 2.738, 12.022], [9.181, 1.003, 5.487], [1.27, 0.757, 8.718], [1.987, 7.284, 17.169], [9.259, 1.178, 10.514], [0.269, 9.429, 5.622], [5.67, 9.144, 5.654], [10.022, 5.799, 17.894], [3.214, 7.373, 9.066], [2.613, 5.385, 7.462], [6.736, 6.443, 10.483], [7.86, 4.992, 8.023], [8.038, 2.604, 7.204], [5.351, 5.591, 10.829], [3.978, 0.631, 5.622], [2.709, 4.539, 6.078], [9.262, 6.264, 9.901], [3.677, 7.93, 10.531], [3.137, 3.019, 6.375], [5.168, 0.045, 7.919], [8.206, 8.943, 8.246], [1.214, 9.976, 9.711], [0.126, 0.5, 6.004], [1.202, 4.577, 5.485], [2.591, 0.856, 7.791], [2.715, 2.985, 11.721], [9.595, 8.329, 7.667], [6.825, 8.054, 5.928], [4.418, 6.804, 11.423], [2.78, 1.459, 6.29], [5.753, 4.389, 11.796], [8.992, 4.563, 5.683], [8.137, 7.16, 10.595], [10.44, 6.802, 5.693], [6.437, 9.399, 15.024], [10.389, 5.257, 6.166], [1.467, 9.673, 11.291], [3.793, 6.082, 8.302], [8.979, 9.342, 14.136], [9.442, 3.692, 9.826], [7.716, 10.293, 14.732], [3.939, 5.173, 5.19], [8.042, 10.459, 7.68], [7.034, 8.044, 7.557], [0.086, 0.824, 7.617], [4.993, 6.322, 7.259], [9.786, 8.22, 6.052], [7.77, 4.099, 6.673], [8.127, 8.674, 9.846], [9.235, 4.966, 8.892], [5.071, 0.139, 9.568], [6.305, 4.276, 6.015], [5.329, 0.082, 6.296], [10.228, 2.44, 10.493], [7.97, 1.132, 6.568], [10.423, 5.112, 7.8], [2.365, 8.347, 11.379], [2.326, 1.613, 18.78], [9.884, 3.642, 20.146], [5.745, 7.113, 23.779], [8.092, 7.038, 16.411], [1.139, 5.54, 15.456], [4.805, 3.544, 20.09], [3.538, 3.594, 16.531], [4.91, 1.853, 18.092], [8.507, 1.861, 22.017], [1.787, 8.858, 23.405], [4.374, 0.109, 22.306], [9.854, 9.043, 17.919], [9.621, 3.611, 22.306], [5.639, 5.463, 19.664], [5.786, 5.356, 21.823], [7.066, 10.133, 19.349], [6.652, 7.248, 18.747], [5.843, 2.707, 15.095], [8.187, 7.107, 23.831], [2.935, 0.109, 23.83], [3.258, 5.36, 22.018], [2.137, 9.391, 18.97], [0.494, 7.111, 23.777], [1.95, 3.698, 20.19], [5.745, 3.609, 23.781], [0.537, 8.857, 21.82], [2.935, 3.609, 23.833], [1.787, 5.359, 23.405], [8.186, 0.108, 23.829], [7.039, 8.858, 23.407], [4.403, 6.604, 15.785], [1.787, 1.857, 23.405], [3.683, 5.572, 18.487], [0.535, 5.36, 21.819], [9.714, 7.08, 20.199], [0.311, 8.69, 19.709], [4.666, 7.3, 20.234], [3.258, 1.86, 22.017], [8.509, 8.858, 22.016], [8.507, 5.36, 22.015], [2.915, 5.565, 16.416], [10.164, 1.768, 17.893], [3.298, 0.305, 16.234], [4.725, 8.886, 18.128], [8.186, 3.61, 23.833], [5.785, 1.851, 21.823], [3.257, 3.432, 18.623], [0.535, 1.85, 21.821], [3.547, 0.143, 18.118], [7.466, 1.981, 18.455], [7.038, 1.857, 23.407], [3.137, 7.578, 18.768], [8.776, 0.342, 18.095], [0.609, 5.251, 19.644], [0.574, 2.078, 19.707], [8.025, 5.698, 17.963], [4.372, 3.61, 22.309], [6.042, 1.466, 19.767], [2.935, 7.108, 23.831], [5.786, 8.857, 21.823], [9.992, 0.172, 20.069], [9.624, 0.11, 22.304], [7.038, 5.359, 23.407], [3.258, 8.859, 22.016], [0.495, 3.611, 23.775], [4.373, 7.111, 22.306], [5.745, 0.11, 23.779], [0.494, 0.109, 23.777], [4.631, 0.06, 20.138], [6.521, 3.074, 16.946], [7.47, 4.892, 19.693], [9.624, 7.11, 22.304], [0.273, 5.487, 13.908], [2.254, 0.394, 12.001], [10.391, 3.668, 16.244], [6.36, 2.72, 13.026], [7.527, 0.822, 13.439], [1.724, 2.789, 14.209], [6.008, 7.832, 16.43], [9.559, 4.391, 14.42], [10.451, 7.256, 13.922], [1.675, 7.022, 19.952], [8.239, 0.453, 16.137], [1.457, 4.269, 17.88], [1.33, 4.987, 12.656], [5.891, 8.724, 19.683], [4.51, 1.563, 12.841], [4.633, 9.194, 10.202], [3.609, 1.979, 15.008], [5.987, 4.817, 17.621], [8.03, 10.388, 11.445], [10.305, 7.385, 16.379]]}, "structure_after_r2SCAN": {"cell_angstrom": [10.5, 10.5, 29.0], "elements": "O O O O Si O O Si O O O Si O O Si O O Si O O O O O O O O O O Si O Si O Si O O Si O Si O O O O Si O Si O O Si O O Si Si Si O O Si O O O O O Si Si O Si Si O Si Si Si O O O O O O O O O O O Hf Hf O Hf Hf O O O O O O O O O O O O O Hf O Hf O Hf O O O Hf O O O O Hf O O O O O Hf O Hf O Hf Hf Hf Hf Hf Hf Hf Hf O O O Hf Hf O O Hf O O O Hf O Hf Al O Sm Sm O O Sm O O O O O O Al O O Sm O Sm Sm", "tags": "10111101010011110011001101001001100010001001010101010111000000010100100111211111222121211122212122222212121112221111221211211111212212222222111211111111111111111111", "positions_angstrom": [[1.057, 2.136, 9.553], [8.316, 8.392, 5.345], [7.958, 4.086, 16.719], [0.019, 9.363, 12.097], [1.097, 3.168, 12.724], [8.325, 7.872, 12.032], [6.318, 6.711, 5.167], [3.478, 1.536, 11.689], [1.421, 1.264, 5.421], [6.342, 0.632, 10.177], [6.534, 1.057, 5.846], [5.37, 5.598, 5.858], [3.856, 1.304, 10.121], [4.5, 5.17, 9.485], [9.543, 8.402, 12.997], [-0.065, 2.383, 11.905], [9.181, 1.003, 5.487], [1.27, 0.757, 8.718], [1.605, 7.379, 16.836], [9.194, 1.082, 10.135], [0.269, 9.429, 5.622], [5.67, 9.144, 5.654], [9.656, 6.103, 17.787], [3.214, 7.387, 9.042], [2.613, 5.385, 7.462], [6.671, 6.505, 10.354], [7.86, 4.992, 8.023], [8.038, 2.604, 7.204], [5.326, 5.652, 10.825], [3.978, 0.631, 5.622], [2.709, 4.539, 6.078], [9.22, 6.258, 9.932], [3.623, 7.967, 10.512], [3.137, 3.019, 6.375], [5.168, 0.045, 7.919], [8.206, 8.943, 8.246], [1.224, 10.028, 9.764], [0.126, 0.5, 6.004], [1.202, 4.577, 5.485], [2.591, 0.856, 7.791], [2.58, 2.856, 12.093], [9.595, 8.329, 7.667], [6.825, 8.054, 5.928], [4.409, 6.88, 11.408], [2.78, 1.459, 6.29], [5.784, 4.534, 11.85], [8.992, 4.563, 5.683], [8.071, 7.196, 10.546], [10.44, 6.802, 5.693], [6.277, 9.411, 14.66], [10.389, 5.257, 6.166], [1.469, 9.683, 11.34], [3.793, 6.082, 8.302], [8.928, 9.313, 14.211], [9.402, 3.685, 9.826], [7.587, 10.325, 14.636], [3.939, 5.173, 5.19], [8.042, 10.459, 7.68], [7.034, 8.044, 7.557], [0.086, 0.824, 7.617], [4.993, 6.322, 7.259], [9.786, 8.22, 6.052], [7.77, 4.099, 6.673], [8.103, 8.693, 9.816], [9.235, 4.966, 8.892], [4.957, 0.218, 9.536], [6.305, 4.276, 6.015], [5.329, 0.082, 6.296], [10.134, 2.334, 10.32], [7.97, 1.132, 6.568], [10.423, 5.112, 7.8], [2.286, 8.305, 11.36], [1.936, 1.724, 18.623], [9.453, 3.808, 19.954], [5.296, 7.273, 23.575], [7.657, 7.03, 16.128], [0.513, 5.383, 15.269], [4.373, 3.706, 19.862], [3.058, 3.713, 16.314], [4.514, 2.013, 17.898], [8.059, 2.021, 21.812], [1.339, 9.018, 23.201], [3.925, 0.27, 22.102], [9.397, 9.144, 17.792], [9.172, 3.771, 22.102], [5.232, 5.609, 19.446], [5.337, 5.516, 21.619], [6.609, 10.237, 19.171], [6.261, 7.391, 18.535], [5.662, 2.877, 15.07], [7.738, 7.267, 23.627], [2.486, 0.269, 23.625], [2.81, 5.52, 21.813], [1.7, 9.489, 18.656], [0.045, 7.271, 23.573], [1.57, 3.873, 20.015], [5.296, 3.769, 23.576], [0.088, 9.017, 21.616], [2.486, 3.769, 23.629], [1.338, 5.519, 23.201], [7.737, 0.268, 23.625], [6.591, 9.018, 23.202], [3.893, 6.561, 15.288], [1.339, 2.017, 23.201], [3.2, 5.687, 18.166], [0.087, 5.52, 21.615], [9.291, 7.241, 20.028], [-0.084, 8.821, 19.529], [4.218, 7.441, 19.988], [2.809, 2.02, 21.812], [8.061, 9.018, 21.812], [8.058, 5.52, 21.811], [2.425, 5.648, 16.092], [9.762, 1.819, 17.747], [2.987, 0.42, 16.014], [4.296, 8.98, 17.865], [7.737, 3.771, 23.628], [5.337, 2.011, 21.619], [2.821, 3.557, 18.397], [0.086, 2.01, 21.617], [3.138, 0.27, 17.909], [7.09, 2.096, 18.384], [6.589, 2.017, 23.203], [2.706, 7.681, 18.493], [8.355, 0.409, 18.047], [0.183, 5.398, 19.47], [0.182, 2.271, 19.504], [7.69, 5.863, 17.796], [3.924, 3.77, 22.105], [5.595, 1.59, 19.594], [2.486, 7.269, 23.626], [5.337, 9.017, 21.618], [9.571, 0.312, 19.897], [9.175, 0.27, 22.1], [6.589, 5.519, 23.203], [2.809, 9.019, 21.812], [0.046, 3.771, 23.571], [3.924, 7.271, 22.102], [5.297, 0.27, 23.574], [0.045, 0.269, 23.573], [4.177, 0.183, 19.91], [6.174, 3.25, 16.924], [7.039, 5.01, 19.49], [9.175, 7.27, 22.1], [-0.337, 5.313, 13.696], [2.352, 0.331, 12.068], [10.041, 3.383, 16.04], [6.857, 3.204, 13.268], [7.627, 0.969, 13.459], [1.118, 2.656, 14.274], [5.549, 7.835, 16.061], [8.804, 4.197, 13.95], [10.142, 7.106, 13.682], [1.273, 7.165, 19.721], [7.914, 0.472, 16.083], [0.868, 4.189, 17.754], [0.816, 4.731, 12.555], [5.449, 8.832, 19.422], [4.685, 1.616, 12.737], [4.499, 9.288, 10.193], [3.419, 2.094, 14.711], [5.588, 5.034, 17.404], [7.908, 10.5, 11.387], [9.889, 7.587, 16.102]]}, "notes_on_the_results": {"known_limit": "Where our DFT code holds a lanthanide's 4f shell in the core, it uses pslibrary's PAW files with an added f projector. That projector was set by agreement with VASP, so a repeat in VASP isn't wholly independent. "}, "run_times": ["melt and quench of 2 cells with the learned potential PET-MAD, 64 runs (164 atoms): 2,030 to 4,439 s each on 4 vCPUs (AMD EPYC, Intel Xeon).", "r²SCAN relaxation in our DFT code, 128 runs (164 atoms): 111 to 1,265 s each on 16 vCPUs (AMD EPYC, Intel Xeon).", "HSE06 single point in our DFT code, 4 runs (164 atoms): 467 to 897 s each on 16 vCPUs (AMD EPYC, Intel Xeon)."]}